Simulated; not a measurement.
{"formula": "Co2MnSb", "space_group": "Fm-3m", "property": "orbital make-up of the electronic states", "method": {"name": "r²SCAN, with Löwdin's projections of the states", "program": "our DFT code", "known_error": "In our tests on 61 crystals, our DFT code and VASP agreed within 0.05 eV on a centre and 1 point on a share nine times in ten, but another choice of orbitals often changes a share by 10 to 60% of itself, and typically moves a centre by 0.1 eV, or by 0.3 for an early metal's d and 0.7 for a metal's p."}, "notes": ["Our DFT code projects the states on free atoms' orbitals, made orthogonal by Löwdin's method, and our own script averages over energy, so counts and shares are approximate.", "A shell's centre is the mean energy of the middle 80% of its filled states, over all its element's atoms, and its marks are the means around their 10% and 90% points. Its count includes its share of the bonds, so a formally empty shell has one too.", "Energies are from the Fermi level, and states are counted down to −12 eV, or −17 for Sb 5s and Sb 5p. A shell may have gaps between its marks, so its centre is a mean and needn't be a level. Weight in a distant band can pull a mark far out, and the centre too.", "Densities of states are of both spins, and are converged to about 5%, except beside narrow peaks and in dips. Those at the Fermi level are averaged over about 0.1 eV, so beside a steep edge they take in its tail.", "The rest of the states lies in shells that aren't named, such as most elements' outer s, or in no orbital, as between the atoms. Most metals' empty p shells aren't projected on, so their neighbours' counts and shares take in part of that weight.", "These states are calculated without spin–orbit coupling, which would split Sb 5p.", "The remaining notes are on the crystal's structure and ground state.", "r²SCAN can give a metal moments that are too large, or that the real one lacks, and can choose the wrong order."], "values": {"filled_shells": {"Co 3d": {"electrons_per_atom": 8.0, "centre_eV": -2.25, "lower_mark_eV": -4.3, "upper_mark_eV": -1.1}, "Mn 3d": {"electrons_per_atom": 5.7, "centre_eV": -2.74, "lower_mark_eV": -4.8, "upper_mark_eV": -1.3}, "Sb 5s": {"electrons_per_atom": 1.5, "centre_eV": -11.31, "lower_mark_eV": -12.4, "upper_mark_eV": -6.9}, "Sb 5p": {"electrons_per_atom": 3.8, "centre_eV": -5.29, "lower_mark_eV": -7.3, "upper_mark_eV": -2.1}}, "states_at_the_fermi_level_per_eV_per_atom": 0.2, "mean_states_per_eV_per_atom_in_ranges_from_the_fermi_level": {"−1.5 to 0 eV": 0.88, "−0.3 to 0 eV": 0.21, "0 to 0.3 eV": 0.19, "0 to 1.5 eV": 0.5}, "shares_at_the_fermi_level_percent": {"Co 3d": 41, "Sb 5p": 23, "Mn 3d": 18, "Sb 5s": 4, "the rest": 13}, "states_at_the_fermi_level_per_eV_per_atom_of_its_element": {"Co 3d": 0.16, "Mn 3d": 0.14, "Sb 5s": 0.031, "Sb 5p": 0.18}}, "structure": {"cell": {"a": 5.973}, "sites": [["Co", "8c", 0.25, 0.25, 0.25], ["Mn", "4a", 0, 0, 0], ["Sb", "4b", 0.5, 0.5, 0.5]], "relaxed_in": "r²SCAN", "starting_structure": "a calculated one from the Materials Project"}, "ground_state": {"method": "r²SCAN", "program": "our DFT code", "energy_above_hull_meV_per_atom": 0, "magnetic_order": "ferromagnetic"}, "notes_on_the_results": {"notes": ["Within 1.5 eV of the Fermi level the density of states, per eV and atom and averaged over about 0.1 eV, is highest (2.54) at the lower end of that range. Within 1.5 eV of the Fermi level it is lowest (0.13) at +0.90 eV."]}, "run_times": {"this_property": ["Our DFT code, r²SCAN single point with density of states (4 atoms, 10×10×10 k-mesh, 19×19×19 k-mesh for the density of states, spin-polarised): 29 s on 4 vCPUs (AMD EPYC)."]}}